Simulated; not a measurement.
{"formula": "BaFeRhO6", "space_group": "P312", "property": "effective masses", "method": {"name": "r²SCAN+U without spin–orbit coupling or phonons, as the bare bands' conductivity masses, averaged over each edge's carriers at 300 K", "program": "The DFT code and BoltzTraP2 26.3.1"}, "notes": ["A carrier's mass is the harmonic mean over directions.", "The distance to the next band is the least at one k-point, among the states within 0.1 eV of the edge.", "The moments are held in their order, which a real crystal may have lost at 300 K. Another order, even of nearly the same energy, can halve or double a heavy mass.", "Values are capped at 50 mₑ. A heavier mass is only rough, and the interpolation's noise can make it far too light.", "These masses can depend strongly on the U, and with the same U two codes differed by a quarter in one of our tests. Real carriers in such a crystal may hop as small polarons, which are left out.", "The remaining notes are on the crystal's structure and ground state.", "r²SCAN+U can choose the wrong magnetic order, or give one to a crystal that really has none."], "caution": "Some of these results are doubtful; see the notes after them.", "values": {"electron_mass_mₑ": 26, "electron_masses_by_direction_mₑ": {"in the ab plane": 18, "along c": "over 50"}, "electron_density_of_states_mass_mₑ": 27, "effective_density_of_conduction_states_at_300_K_per_cm3": 3.4e+21, "distance_to_the_next_conduction_band_of_its_spin_eV": 0.0, "hole_mass_mₑ": 19, "hole_masses_by_direction_mₑ": {"in the ab plane": 13, "along c": "over 50"}, "hole_density_of_states_mass_mₑ": 15, "effective_density_of_valence_states_at_300_K_per_cm3": 1.5e+21, "distance_to_the_next_valence_band_of_its_spin_eV": 0.12}, "structure": {"cell": {"a": 5.095, "c": 5.671}, "sites": [["Ba", "1a", 0, 0, 0], ["Fe", "1d", "1/3", "2/3", 0.5], ["Rh", "1f", "2/3", "1/3", 0.5], ["O", "6l", 0.0119, 0.3965, 0.6872]], "relaxed_in": "r²SCAN+U (U = 2.5 eV on Fe)", "starting_structure": "a calculated one from the Alexandria database"}, "ground_state": {"method": "r²SCAN+U", "program": "dft", "energy_above_hull_meV_per_atom": 84, "magnetic_order": "antiferromagnetic"}, "notes_on_the_results": {"notes": ["Electrons: 18.1 mₑ in the ab plane and 170 along c, with a harmonic mean of 25.8. Their density-of-states mass, with all bands and valleys, is 26.6 mₑ. At the edge's own wavevector, the next band of its spin lies 0.32 eV higher. Among the states within 0.1 eV of the edge, that vertical distance falls to zero.", "Holes: 13.0 mₑ in the ab plane and 150 along c, with a harmonic mean of 18.7. Their density-of-states mass, with all bands and valleys, is 15.0 mₑ. At the edge's own wavevector, the next band of its spin lies 0.15 eV lower. Among the states within 0.1 eV of the edge, that vertical distance falls to about 0.12 eV.", "The gap of these bands, 0.63 eV, is well under HSE06's, 1.77, but HSE06 can overstate the gaps of such compounds, so either may be the nearer.", "The magnetic cell is twice as large as the crystal's primitive cell. That folds the bands, so the next band can be the same one, brought from another wavevector.", "The remaining notes are on the crystal's structure and ground state.", "The crystal's relaxation began in space group C2 with 9 atoms in the primitive cell, and ended within 0.03 Å of the higher symmetry of space group P312.", "The crystal has moments on Rh, which has no U, and in our tests on such compounds the gap in r²SCAN+U was typically a third of HSE06's.", "The ground state leaves out spin–orbit coupling, which is strong on Rh, and can change or remove the moments, and with them the order and any gap."], "on_the_method": {"known_error": "We have no test on magnets or on bands as narrow as its electrons' and holes', whose masses depend strongly on the functional and the U, and whose real carriers often hop as small polarons."}}, "run_times": {"this_property": ["r²SCAN+U single point with band energies, 6 runs (18 atoms, 180 k-points, spin-polarised): from 26 s (bands at 1 k-point) to 1.8 min (bands at 320 k-points) on 16 vCPUs (AMD EPYC), summing to 6.5 min.", "BoltzTraP2, band interpolation and Boltzmann transport (18 atoms, 10 bands, 413 irreducible k-points): 7 s on 4 vCPUs (Intel Xeon).", "Together these used 1.7 vCPU-hours."]}}